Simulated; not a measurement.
{"formula": "BiSiF7", "space_group": "P2_1", "property": "effective masses", "method": {"name": "r²SCAN without spin–orbit coupling or phonons, as the bare bands' conductivity masses, averaged over each edge's carriers at 300 K", "program": "The DFT code and BoltzTraP2 26.3.1", "known_error": "Without spin–orbit coupling, masses in compounds of Tl, Pb, Bi, Po or At can be far off, and in our tests on two lead chalcogenides were about four times the measured ones or more."}, "notes": ["A carrier's mass is the harmonic mean over directions.", "The distance to the next band is the least at one k-point, among the states within 0.1 eV of the edge.", "Spin–orbit coupling on its heavy atoms can change the masses markedly.", "Coordinates of k are in the reciprocal axes of the conventional cell.", "The remaining notes are on the crystal's structure and ground state.", "Without spin–orbit coupling, the gap in r²SCAN of a compound of Pb, Bi or Po can be far wider than the real one, as it is in PbTe and Bi₂Te₃.", "With spin–orbit coupling a gap in r²SCAN is usually too narrow, so it needn't be nearer the real one than the gap without."], "caution": "Some of these results are doubtful; see the notes after them.", "structure": {"cell": {"a": 5.915, "b": 5.185, "c": 7.864, "beta": 100.4}, "sites": [["Bi", "2a", 0.1689, 0, 0.1841], ["Si", "2a", 0.2996, 0.0233, 0.7174], ["F", "2a", 0.0681, 0.8357, 0.7176], ["F", "2a", 0.1031, 0.6301, 0.0387], ["F", "2a", 0.127, 0.2921, 0.7105], ["F", "2a", 0.2535, 0.0156, 0.5013], ["F", "2a", 0.3488, 0.0452, 0.9386], ["F", "2a", 0.4739, 0.7227, 0.2852], ["F", "2a", 0.4752, 0.7674, 0.732]], "relaxed_in": "r²SCAN", "starting_structure": "a guess, made by putting other elements into another crystal's structure, and relaxing or resizing it with learned potentials"}, "values": {"electron_mass_mₑ": 1.3, "electron_masses_by_direction_mₑ": {"at 3° from a": 1.1, "along b": 1.2, "at 3° from the normal to the ab plane": 1.8}, "electron_density_of_states_mass_mₑ": 2.1, "effective_density_of_conduction_states_at_300_K_per_cm3": 7.5e+19, "conduction_bottom_at": "zone-boundary point k = (0, 0.5, 0.5)", "distance_to_the_next_conduction_band_eV": 0.0, "hole_mass_mₑ": 2.5, "hole_masses_by_direction_mₑ": {"at 18° from the normal to the ab plane": 1.3, "along b": 2.8, "at 18° from a": 10}, "hole_density_of_states_mass_mₑ": 4.1, "effective_density_of_valence_states_at_300_K_per_cm3": 2.1e+20, "valence_top_at": "near k = (0.13, 0, −0.09)", "distance_to_the_next_valence_band_eV": 0.35}, "ground_state": {"method": "r²SCAN", "program": "dft", "energy_above_hull_meV_per_atom": 0, "magnetic_order": "none"}, "notes_on_the_results": {"notes": ["HSE06 puts the valence top at Γ, so the holes' masses may differ from these."]}, "run_times": {"this_property": ["r²SCAN single point with band energies, 5 runs (18 atoms, 48 k-points): from 13 s (bands at 73 k-points) to 35 s (bands at 298 k-points) on 16 vCPUs (AMD EPYC), summing to 1.9 min.", "r²SCAN single point with band energies (18 atoms, 48 k-points, bands at 2 k-points): 13 s on 4 vCPUs (AMD EPYC).", "BoltzTraP2, band interpolation and Boltzmann transport (18 atoms, 4 bands, 585 irreducible k-points): 6 s on 4 vCPUs (AMD EPYC).", "Together these used 31 vCPU-minutes."]}}